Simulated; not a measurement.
{"step": "CNH* → CN* + H*", "face": "CoSi₂(111)", "about": "Part of a network of reactions for the thermal atomic layer deposition of CoSi2 on itself. The slab was cut from the crystal at rev-vdW-DF2's lattice (a = 5.349 Å), and is 10.7 Å thick, with its lowest 50% of atoms held and Si outermost. In rev-vdW-DF2 it had the lowest surface energy of 18 endings of 9 low-index faces that aren't polar, each in its smallest cell, at chemical potentials midway between those of the film's equilibria with its two neighbouring solids. In rev-vdW-DF2's tests of this slab with Cl, CO and an adatom, a finer k-mesh than the energies' moved an energy of adsorption by up to 0.02 eV (1.6%), a wider cell (where the site was the same) by 0.01 eV (1.2%), and more held layers by 0.09 eV (7.5%), where the percentages are of those energies' mean size.", "method": "Plane-wave PAW DFT in our DFT code. rev-vdW-DF2 made the structures and vibrations, from starts that learned potentials proposed, and r²SCAN+rVV10, optB88-vdW and RPBE are single points on those structures. optB88-vdW is close kin to rev-vdW-DF2, so their agreement shows little, and RPBE has no dispersion, so it binds large fragments too weakly. A star marks what is adsorbed. Each fragment is alone in its cell on a clean face, where a film that grows is crowded and rough. Energies are electronic, with no zero-point energy unless they say so. The slab is Co36Si72, with its lowest 54 atoms held, in a cell of 1.12 nm² by 27.5 Å, with a dipole correction. Its k-mesh is 2×2 shifted for structures and 3×3 shifted for energies, which are extrapolated from a Gaussian smearing of 0.2 eV. Each energy had a search for lower electronic states. rev-vdW-DF2's also tested for a magnet, and the other methods have spin only where it found one. Wavenumbers are with the slab held still, so by the reduced mass the stretch of a bond to one of its atoms is too low, by up to about half where that atom is much the lighter. Reactants and products are each at their lowest found, and apart, from runs that aren't among those timed here. Atoms count as bonded within 1.22 times the sum of their covalent radii plus 0.1 Å, and hollows of different stacking aren't told apart.", "search": "The learned potential PET-MAD began 18 scans and 40 guesses with the bonds half made, and refined the lowest, which it also tried at 24 other places. Another learned potential climbed from 32 copies of the lowest tops. DFT tried 2 of the lowest paths, and a lower one may exist. Moves between sites and conformers are taken to be faster than the step. One calculator jumped between all these structures, which is the likely cause of any warning on its trajectory's energy.", "known_errors": ["Against 15 barriers of small molecules on Ru, Rh, Ir and NiAl, derived from measurements (three are those of functionals that match molecular beams, one of them RPBE), the mean absolute error was 0.41 eV (46% of the mean size) in rev-vdW-DF2, 0.50 (55%) in r²SCAN+rVV10, 0.35 (39%) in optB88-vdW and 0.16 (18%) in RPBE. On average rev-vdW-DF2 put the 7 from the gas 0.56 eV (77%) too low, the 5 splittings on the surface 0.29 eV (31%) too low and the 3 recombinations 0.28 eV (22%) too high. In rev-vdW-DF2, 29 differences between them of over 0.2 eV (0.87 on average) were 58% off, and 86% had the right sign. So rev-vdW-DF2 missed our pass mark (0.2 eV and 25%, with differences under 50% off and 85% right in sign). RPBE met it. Trends between faces are barely tested. No measured case had a halogen, a precursor or a large ligand, or was on Mo or a silicide.", "A random 162 steps were searched again on PET-MAD alone, about three times as hard and from another seed. In rev-vdW-DF2 its top was over 0.1 eV lower (about 14% of a typical barrier) in 24, and that much higher in 11. Only 10 of the lower ones were converged saddles that lead to the products, and those were at most 0.5 eV lower.", "As a test of the program alone, VASP made r²SCAN+rVV10 single points on the same structures for 1099 steps of smaller fragments without spin. Its barriers differed from our DFT code's by a mean 0.004 eV (0.6% of their mean size), and by at most 0.03."], "outcome": "The top is a saddle that was converged on DFT's forces, with a negative curvature along its mode. DFT relaxations from its two sides gave the structures before and after it. Those could stop at 0.05 eV/Å, so either may be a shelf and no true minimum.", "top_above_the_reactants_eV": {"rev-vdW-DF2": 1.22, "r²SCAN+rVV10": 1.24, "optB88-vdW": 1.28, "RPBE": 1.31, "range": "0.09 eV, 7% of their mean size (0.06 eV without RPBE)"}, "reaction_energy_eV": {"rev-vdW-DF2": 0.02, "r²SCAN+rVV10": -0.09, "optB88-vdW": 0.01, "RPBE": 0.18, "range": "0.27 eV, of values near zero (0.11 eV without RPBE)", "signs": "differ, but only by RPBE's"}, "rates": {"about": "By transition-state theory, at kT/h over the highest in free energy of the top and the two sides, with no tunnelling, diffusion or count of equivalent paths. Where two fragments meet, a constant is per site, and is to be multiplied by both coverages. The adsorbate's atoms vibrate harmonically on a rigid slab, with imaginary modes and those under 50 cm⁻¹ raised to that, which understates the entropy of what is loosely bound.", "°C": [200, 300, 400], "forward": {"rev-vdW-DF2_zero_point_change_to_the_top_eV": -0.15, "rev-vdW-DF2_prefactor_over_the_top_at_300_°C_per_s": "7.5e+11", "log10_rate_constant_per_s": {"rev-vdW-DF2": [0.5, 2.5, 3.9], "r²SCAN+rVV10": [0.3, 2.3, 3.7], "optB88-vdW": [-0.2, 1.9, 3.4], "RPBE": [-0.5, 1.6, 3.1], "range": [1.0, 0.9, 0.8], "range_without_RPBE": [0.7, 0.6, 0.5]}}, "backward": {"rev-vdW-DF2_zero_point_change_to_the_top_eV": -0.06, "rev-vdW-DF2_prefactor_over_the_top_at_300_°C_per_s": "1.9e+13", "log10_rate_constant_per_s": {"rev-vdW-DF2": [1.1, 3.3, 4.8], "r²SCAN+rVV10": [-0.2, 2.2, 3.9], "optB88-vdW": [0.3, 2.6, 4.2], "RPBE": [1.8, 3.9, 5.3], "range": [2.0, 1.7, 1.4], "range_without_RPBE": [1.3, 1.1, 0.9]}}}, "in_rev-vdW-DF2": {"apart": {"CNH*": "C to 1 Co", "CN*": "C to 1 Co and 1 Si; N to 1 Co and 1 Si", "H*": "H to 1 Co and 1 Si"}, "along_the_path": {"before": {"eV_against_the_top_on_the_structures_mesh": -1.21, "parting_N2–H3_Å": 1.01, "bonded": "C to 1 Co"}, "top": {"eV_against_the_top_on_the_structures_mesh": 0.0, "parting_N2–H3_Å": 1.3, "bonded": "C to 1 Co and 1 Si; N to 1 Si"}, "after": {"eV_against_the_top_on_the_structures_mesh": -1.16, "parting_N2–H3_Å": 2.49, "bonded": "C to 1 Co and 1 Si; N to 1 Si; H to 1 Co and 1 Si"}}, "at_the_top": {"bonds_to_the_slab_Å": {"C1–Co(s)": [1.81], "C1–Si(s)": [2.15], "N2–Si(s)": [2.36]}, "own_bonds_Å": {"C1–N2": 1.22, "N2–H3": 1.3}, "bader_charge_e": -0.62, "bader_charges_e": {"C1": 0.38, "N2": -1.21, "H3": 0.2}, "work_function_eV": {"clean": 5.15, "with_it": 5.27}, "d_band_centre_of_the_bonded_atoms_when_clean_eV": -1.26, "largest_move_of_a_slab_atom_Å": 0.24, "wavenumbers_cm-1": "1306i 108 181 365 403 512 643 1140 1742", "structure_Å": "C1 0.00 0.00 1.21; N2 0.49 0.87 1.92; H3 1.12 1.75 1.19; Co(s) -0.41 -0.64 -0.44; Si(s) -0.46 1.64 -0.11"}}, "run_times": ["a search for a fragment's poses with the learned potential PET-MAD (111 atoms): 269 s on 16 vCPUs (AMD EPYC).", "a search for a step's saddles with the learned potential PET-MAD (111 atoms): 1,723 s on 16 vCPUs (AMD EPYC).", "rev-vdW-DF2 search for a saddle and its ends in our DFT code, with the learned potential PET-MAD choosing the steps (111 atoms): 948 s on 16 vCPUs (AMD EPYC).", "rev-vdW-DF2 relaxation of a slab in our DFT code (108 atoms): 32 s on 16 vCPUs (AMD EPYC).", "rev-vdW-DF2 single point on a slab in our DFT code, with a search for lower electronic states, 3 runs (108 to 111 atoms): 19 to 397 s each on 16 vCPUs (AMD EPYC).", "r²SCAN+rVV10 single point on a slab in our DFT code, with a search for lower electronic states, 2 runs (108 to 111 atoms): 115 to 228 s each on 16 vCPUs (AMD EPYC).", "optB88-vdW single point on a slab in our DFT code, with a search for lower electronic states, 2 runs (108 to 111 atoms): 45 to 85 s each on 16 vCPUs (AMD EPYC).", "RPBE single point on a slab in our DFT code, with a search for lower electronic states, 2 runs (108 to 111 atoms): 34 to 53 s each on 16 vCPUs (AMD EPYC).", "searches for saddles and their ends with a learned potential, and not DFT (111 atoms): 12 s on one shared H100.", "rev-vdW-DF2 force constants of an adsorbate by finite differences in our DFT code (111 atoms): 276 s on 16 vCPUs (AMD EPYC)."]}